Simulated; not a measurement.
{"material": "amorphous Ti₄₇Zr₂₇Al₂₆", "nominal_atomic_percent": {"Al": 26.0, "Ti": 47.0, "Zr": 27.0}, "how_its_cells_were_made": "The learned potential PET-MAD-S 1.6 cooled 6 melts of about 100 atoms (starting temperature 2000 to 2400 K) at 22 to 210 K/ps, with its pressure corrected to DFT's, to 45% of their starting temperature, and then to 300 K in a few ps. VASP, in r²SCAN at one k-point, without spin, then relaxed each glass's atoms and volume at 0 K. So fast a quench leaves more disorder than a real glass has, and the composition may really crystallise or unmix.", "cell": "Number 5 of 6. One cell's values scatter about the glass's.", "atoms_in_the_cell": {"Al": 26, "Ti": 47, "Zr": 27}, "structure": {"method": "A learned potential's quench, relaxed in r²SCAN by VASP.", "cubic_cell_side_angstrom": 12.285, "positions_angstrom": {"Al": [[7.08, 10.88, 8.84], [3.39, 4.63, 7.04], [4.85, 7.09, 11.79], [9.34, 2.85, 3.45], [2.08, 10.73, 10.73], [10.63, 11.46, 0.48], [3.87, 3.14, 1.35], [2.47, 8.15, 2.71], [8.11, 8.82, 2.79], [11.3, 8.62, 8.75], [5.72, 2.86, 6.04], [5.76, 5.6, 3.14], [6.24, 10.48, 3.58], [12.11, 11.41, 8.91], [3.9, 8.81, 9.91], [10.8, 1.7, 1.38], [1.6, 8.25, 5.77], [11.54, 4.7, 7.77], [1.48, 4.73, 12.23], [2.61, 12.18, 0.7], [3.44, 1.73, 6.31], [6.36, 8.22, 8.3], [6.1, 10.24, 1.01], [5.5, 2.15, 11.76], [8.78, 9.71, 0.3], [6.87, 3.77, 10.27]], "Ti": [[2.16, 7.17, 11.19], [8.84, 8.96, 7.44], [3.53, 5.9, 1.49], [1.62, 3.98, 9.47], [3.98, 4.52, 11.18], [6.55, 9.19, 10.87], [11.66, 3.21, 11.46], [9.03, 6.08, 7.35], [0.55, 7.12, 0.92], [11.45, 7.12, 6.59], [7.31, 7.43, 0.56], [5.72, 0.54, 7.37], [0.25, 12.2, 2.46], [0.97, 10.21, 3.99], [3.92, 8.04, 7.17], [0.91, 10.0, 1.28], [10.24, 7.58, 1.26], [5.22, 0.49, 1.67], [8.73, 10.5, 4.97], [1.13, 2.92, 6.78], [0.29, 0.48, 11.46], [1.21, 2.36, 1.28], [6.12, 4.85, 0.55], [1.43, 4.92, 2.92], [5.16, 8.1, 2.38], [3.52, 9.31, 0.34], [1.79, 9.65, 8.16], [9.5, 7.77, 4.97], [9.2, 5.64, 12.07], [4.42, 10.65, 8.11], [10.73, 9.92, 2.82], [6.36, 10.39, 6.27], [7.12, 1.16, 9.59], [9.54, 4.3, 9.77], [9.12, 7.94, 10.37], [6.35, 2.78, 2.92], [2.66, 2.0, 11.22], [4.15, 9.22, 4.8], [5.09, 0.4, 4.62], [4.45, 6.16, 9.16], [0.23, 0.48, 6.22], [7.05, 6.38, 10.35], [1.04, 5.4, 5.64], [10.53, 12.27, 4.44], [10.6, 2.5, 6.16], [10.63, 5.06, 4.93], [3.59, 10.7, 2.71]], "Zr": [[4.78, 11.79, 10.8], [7.59, 4.64, 5.09], [2.74, 11.31, 5.92], [6.65, 7.71, 5.23], [11.93, 9.2, 11.32], [6.21, 5.36, 7.58], [11.69, 6.1, 10.52], [2.72, 1.1, 3.49], [11.68, 2.02, 8.83], [8.23, 2.96, 0.62], [8.49, 5.77, 2.67], [7.49, 12.23, 11.96], [3.71, 3.8, 4.17], [9.64, 10.75, 9.97], [12.09, 7.31, 3.65], [7.76, 1.07, 5.17], [8.19, 3.05, 7.64], [2.27, 0.59, 8.67], [8.41, 12.21, 2.38], [4.51, 2.7, 8.92], [1.62, 6.71, 8.33], [9.71, 1.41, 10.85], [11.2, 4.63, 1.67], [9.4, 12.27, 7.39], [0.04, 2.54, 3.95], [3.67, 6.49, 4.76], [11.38, 10.02, 6.25]]}}, "density": {"method": "The volume that VASP's r²SCAN gave after the learned potential's quench.", "known_error": "Against 31 measured amorphous metals it was 3% high on average, and its root-mean-square error in a change was 9%.", "g_per_cm3": 4.85}, "resistivity": {"method": "Calculated by the Kubo–Greenwood formula, in r²SCAN without spin, by our plane-wave PAW DFT code, at 500 eV on a shifted 3×3×3 mesh. The formula's delta function is broadened to a half-width of 0.1 eV at 1/e of its height. The conductivity is averaged over the axes. The structure is VASP's relaxed one, with no thermal motion, so the temperature enters only by the Fermi function. Spin–orbit coupling, localisation beyond the cell, and a real sample's impurities, voids and surfaces are left out.", "known_error": "It narrowly missed our bar on 93 measured amorphous metals with under 40% of Mn, Fe and Co. It was about 10% low on average, and the root-mean-square error of the logarithm was 26% (32% among films), against 53% for one constant. By a split made afterwards, the 71 that are based on transition metals give 21% against 28%, with 83% of clearly different pairs in the right order, where our bar is 85%. All ten that measure over 300 µΩ cm came out at 0.4 to 0.7 of that. Only one of the 93 held nitrogen, and none was a boride or phosphide of an early transition metal.", "at_300_k_microohm_cm": 203.0, "at_other_broadenings_microohm_cm": {"0.05 eV": 198.0, "0.2 eV": 191.0, "0.4 eV": 177.0}, "notes_on_the_results": {"cautions": ["The ten checked alloys that were calculated at over 200 µΩ cm came out at 0.5 to 1.4 of their measured values, and mostly too low."]}}, "density_of_states": {"method": "Our sums over the same levels, in r²SCAN without spin, by our plane-wave PAW DFT code, each broadened by exp(−x²/s²) with s = 0.15 eV, and counting both spins.", "known_error": "It wasn't checked against measurements. A measured Sommerfeld coefficient is larger than the bare one, by the electrons' coupling to vibrations and spins.", "at_the_fermi_level_per_ev_and_atom": 0.98}, "run_times": ["r²SCAN ground state and Kubo–Greenwood sums in our DFT code (100 atoms): 249 s on 16 vCPUs (AMD EPYC)."]}